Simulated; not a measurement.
{"formula": "BaRh3Si2", "space_group": "P6/mmm", "property": "Bader charges", "method": {"name": "r²SCAN, with Bader's analysis of the density", "program": "our DFT code", "known_error": "In our tests on over 100 crystals, our DFT code's and VASP's mean charges of an element differed by 0.01 e in the median, and by about 0.3 e at most, in perchlorates, where our DFT code's match a calculation with all the electrons."}, "notes": ["A Bader charge is not an oxidation state: in a salt it's usually smaller, and in an alloy it also counts how the atoms share the space.", "Our own script averages the atoms' charges, and gives any maximum of the density on a bond between two like atoms of a non-metal or metalloid to those atoms.", "Electrons between the atoms, as in an electride, count as an atom's unless the density has a maximum there."], "structure": {"cell": {"a": 5.852, "c": 3.511}, "sites": [["Ba", "1a", 0, 0, 0], ["Rh", "3g", 0.5, 0, 0.5], ["Si", "2c", "1/3", "2/3", 0]], "relaxed_in": "r²SCAN", "starting_structure": "a calculated one from the Alexandria database"}, "values": {"mean_charges_e": {"Ba": 1.25, "Rh": -0.78, "Si": 0.55}, "mean_basin_volumes_Å3": {"Ba": 22.4, "Rh": 19.0, "Si": 12.3}}, "ground_state": {"method": "r²SCAN", "program": "our DFT code", "energy_above_hull_meV_per_atom": 20, "magnetic_order": "none"}, "notes_on_the_results": {"notes": ["The remaining notes are on the crystal's structure and ground state.", "The crystal lies 20 meV per atom above another structure of this formula, one built by analogy with a form of LaRh₃Si₂, in space group Imma."]}, "run_times": {"this_property": ["Our DFT code, r²SCAN single point with Bader charges (6 atoms, 1,134 k-points): 19 s on 4 vCPUs (AMD EPYC)."]}}